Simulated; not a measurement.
{"material": "amorphous SiO₂/largely crystalline HfO₂ with an oxide layer of 50% Gd and 50% Yb", "family": "dipole layers between amorphous silica and largely crystalline hafnia", "design": {"dopant": "Gd", "codopant": "Yb", "share": 50}, "added_cations_1e14_per_cm2": {"Gd": 3.63, "Yb": 3.63}, "method": "Learned potentials made this structure. NEP89 quenched the two films, and PET-MAD relaxed them, and then, with every mass set to 25 u, melted the middle of the stack at 5000 K, held it at 3200 K for 4.5 ps, cooled it to 1400 K in 9 ps and then to 100 K, and relaxed it. r²SCAN in VASP at 420 eV (PAW, Γ point, dipole correction) then relaxed it for up to 12 steps, towards 0.12 eV/Å. Atoms tagged 0 stayed where the potentials put them, and those tagged 2 moved as one body. A threshold shift is the vacuum step of a blank, which is the same stack with a layer of HfO₂, less this stack's. The learned potential is poor for open 4f shells, so it melted Y in place of Gd, and only the DFT relaxation tells the two apart. There Gd is trivalent, with its 4f electrons held in the core, so their levels are left out of the gap. The learned potential is poor for open 4f shells, so it melted Lu in place of Yb, and only the DFT relaxation tells the two apart. There Yb is trivalent, with its 4f electrons held in the core, so their levels are left out of the gap. Our DFT code has no PAW file of Eu, Gd or Yb with 4f in the core, so VASP calculated these cells. The undoped ones are our DFT code's.", "check_against_measurements": "This method missed its check: for six elements, differences between mean shifts were 0.32 V off, where 0.25 was allowed and predicting no change gives 0.44. That supports a large change's direction, and not its size. The other quantities are unchecked. Measured with Gd alone, in other stacks: about −0.35 V from a cap of unknown dose, though +0.11 V without the gate's silicon overlayer (Caraveo-Frescas et al., Applied Physics Letters, 2012). No measured shift was compared for Yb.", "limits": "There is no silicon channel, gate metal or fixed charge, and the layer was put at the interface by hand. The potentials have no explicit long-range electrostatics. PET-MAD's energies favour large dipoles more than r²SCAN's do, so it probably exaggerates differences between layers. The slab's free faces can set its gap. The melt's height is fixed by an assumed volume for each oxide, which the added thickness mostly repeats.", "note": "This is one small glass. Its step scatters from glass to glass by 0.6 to 1.2 V, depending on the layer, so only the mean of many is a prediction. A state's shares are of its weight inside VASP's PAW spheres, and another division would give other shares.", "zero_of_the_shifts": "The blank only adds HfO₂ to HfO₂, which should shift nothing, yet its vacuum step lies 0.26 ± 0.05 V from that of the stack with no layer, for an unknown cause. So the zero of these shifts is unsure by about that much, and those from the blank were mostly more negative than the measured ones.", "threshold_shift_of_all_cells_V": {"mean": -0.424, "standard_error": 0.083, "cells": 128, "mean_from_the_stack_with_no_layer": -0.159}, "r2SCAN": {"vacuum_step_hafnia_less_silica_eV": -0.465, "slab_gap_eV": 3.999, "highest_filled_state_shares": {"O": 0.91, "Si": 0.01, "Hf": 0.07, "Gd": 0.01, "Yb": 0.0}, "lowest_empty_state_shares": {"O": 0.17, "Si": 0.04, "Hf": 0.05, "Gd": 0.71, "Yb": 0.03}, "threshold_shift_V": -1.312, "largest_force_left_eV_per_angstrom": 0.175, "dopants": {"Gd": {"effective_coordination_number": 4.5, "oxygen_bond_angstrom": 2.231, "share_of_its_oxygens_on_Si": 0.47, "share_of_its_oxygens_on_Hf": 0.74}, "Yb": {"effective_coordination_number": 5.17, "oxygen_bond_angstrom": 2.206, "share_of_its_oxygens_on_Si": 0.58, "share_of_its_oxygens_on_Hf": 0.47}}, "Si_O_Si_bridges": 38, "oxygens_on_one_Si": 20, "O_O_bonds": 0}, "structure_from_the_learned_potentials": {"cell_angstrom": [10.5, 10.5, 30.0], "elements": "O O Si O Si Si Si O O O O Si O O O O O O O Si O Si O Si O Si Si O O Si O Si O O O O O Si O O Si O Si Si O O Si O O O O Si Si O O O Si O Si O O O O O O O O Si O Si Si O O O O O Hf O O Hf Hf Hf O O Hf O O O O O Hf O O Hf Hf Hf Hf O O O O O Hf O Hf O O O Hf O O O O O O O Hf Hf Hf Hf Hf O Hf Hf O O O O O O Hf O O Hf O O O Hf O O Hf O O O O Gd O Yb O O O Gd Yb O O Gd Yb O O O O O Yb Gd", "tags": "10101110010010010110101010010010010000111011101000000100111001110110001011212111111121122221121212111121122121122222111111212111111121111221111111111111111111111111", "positions_angstrom": [[3.758, 1.442, 10.169], [4.858, 1.587, 7.79], [4.794, 6.604, 9.621], [4.294, 5.002, 6.868], [0.072, 4.864, 11.91], [4.955, 0.844, 11.099], [7.704, 7.419, 15.467], [9.667, 4.363, 6.272], [8.791, 8.791, 8.416], [2.758, 9.799, 14.342], [9.619, 6.216, 7.936], [8.195, 3.984, 6.893], [3.896, 5.557, 10.457], [8.882, 0.385, 5.321], [7.023, 5.058, 6.537], [9.979, 4.419, 10.433], [2.601, 3.229, 6.056], [4.22, 9.965, 11.521], [7.99, 2.674, 10.755], [2.325, 1.642, 6.157], [9.703, 8.276, 17.835], [7.65, 1.052, 6.167], [3.055, 7.587, 11.871], [9.894, 7.629, 8.672], [7.868, 6.34, 16.703], [5.708, 5.776, 7.125], [1.197, 8.036, 6.396], [8.19, 8.162, 11.826], [0.794, 8.129, 7.994], [0.125, 5.529, 6.842], [5.425, 7.609, 10.762], [8.999, 10.402, 8.421], [2.305, 1.253, 7.76], [4.079, 5.547, 13.085], [0.942, 1.291, 5.414], [7.701, 0.554, 7.719], [5.988, 5.991, 8.712], [3.509, 1.893, 8.667], [6.395, 0.472, 10.352], [10.184, 7.455, 10.223], [3.107, 5.931, 11.851], [0.524, 9.231, 5.544], [4.449, 8.432, 11.875], [0.227, 9.523, 17.522], [10.318, 3.533, 12.8], [8.339, 3.732, 8.49], [2.242, 0.839, 14.444], [3.242, 3.494, 8.676], [4.696, 9.592, 7.233], [5.389, 7.23, 6.463], [7.774, 2.646, 6.114], [4.857, 0.524, 6.532], [4.173, 8.086, 7.14], [7.478, 5.191, 10.852], [3.883, 7.493, 8.634], [3.593, 0.827, 5.548], [8.389, 4.126, 10.086], [0.053, 10.122, 16.092], [9.737, 7.766, 11.757], [1.544, 5.079, 7.502], [6.196, 0.616, 5.633], [8.292, 0.887, 12.411], [0.154, 8.876, 12.431], [1.668, 5.226, 11.838], [0.556, 6.672, 5.775], [9.087, 0.461, 9.968], [2.657, 1.327, 15.959], [10.387, 0.167, 5.901], [2.803, 8.039, 6.28], [2.924, 4.26, 7.271], [7.809, 1.072, 10.848], [10.269, 0.291, 7.511], [4.989, 2.671, 21.397], [8.421, 0.94, 21.89], [6.06, 4.43, 22.855], [5.476, 0.835, 18.89], [1.785, 6.176, 23.832], [5.019, 6.202, 21.38], [10.033, 2.712, 19.248], [9.076, 4.359, 19.881], [3.613, 4.38, 18.087], [6.484, 2.526, 18.464], [5.727, 3.819, 14.57], [8.419, 7.874, 21.84], [9.47, 0.928, 23.61], [7.532, 2.624, 20.245], [10.39, 10.421, 18.819], [6.058, 0.93, 22.863], [8.256, 2.678, 23.957], [3.115, 7.928, 23.794], [6.948, 6.182, 22.237], [5.518, 1.05, 14.972], [6.752, 6.505, 14.438], [1.786, 9.674, 23.836], [4.012, 7.927, 21.891], [6.949, 2.679, 22.238], [1.425, 2.686, 20.18], [8.254, 6.172, 23.952], [7.609, 6.015, 20.215], [0.547, 4.504, 20.668], [9.924, 6.037, 19.02], [0.471, 0.939, 20.86], [9.472, 4.428, 23.597], [2.551, 2.694, 21.956], [3.109, 7.702, 17.17], [3.111, 0.926, 23.783], [0.034, 2.67, 22.894], [6.97, 7.824, 18.705], [6.949, 9.68, 22.24], [8.474, 4.363, 21.864], [2.505, 6.232, 21.968], [8.254, 9.674, 23.963], [0.033, 6.175, 22.896], [0.032, 9.674, 22.905], [6.058, 7.93, 22.864], [0.746, 4.423, 24.67], [4.05, 4.442, 21.916], [4.045, 0.919, 21.916], [4.787, 5.733, 14.943], [6.619, 5.872, 18.304], [4.134, 2.672, 15.199], [3.899, 7.477, 15.32], [9.471, 7.928, 23.606], [8.779, 7.801, 19.788], [3.113, 4.43, 23.782], [2.948, 7.936, 20.046], [4.435, 9.353, 17.168], [2.539, 9.647, 21.994], [5.43, 4.314, 19.018], [4.809, 6.168, 17.308], [1.522, 6.256, 20.093], [5.035, 9.671, 21.365], [0.745, 0.928, 24.679], [9.026, 1.017, 19.87], [6.91, 8.794, 15.854], [9.266, 7.572, 15.019], [0.322, 8.021, 20.404], [1.784, 2.675, 23.83], [0.744, 7.922, 24.677], [7.906, 9.714, 20.105], [1.48, 9.712, 20.21], [2.129, 6.044, 18.103], [2.908, 0.792, 20.075], [7.859, 4.21, 18.161], [7.897, 1.112, 18.023], [10.417, 1.507, 12.193], [2.327, 2.81, 18.383], [6.636, 9.773, 17.982], [1.845, 9.323, 18.034], [0.708, 0.739, 13.91], [2.993, 2.018, 13.62], [10.212, 6.425, 16.836], [6.914, 6.69, 12.243], [3.407, 4.494, 15.831], [3.036, 4.616, 20.084], [3.499, 0.823, 17.97], [0.624, 8.895, 14.494], [4.748, 2.691, 17.196], [5.403, 8.318, 13.14], [1.388, 7.58, 16.07], [9.838, 6.225, 12.454], [5.444, 1.848, 12.225], [4.905, 9.408, 14.968], [6.829, 2.131, 13.717]]}, "structure_after_r2SCAN": {"cell_angstrom": [10.5, 10.5, 30.0], "elements": "O O Si O Si Si Si O O O O Si O O O O O O O Si O Si O Si O Si Si O O Si O Si O O O O O Si O O Si O Si Si O O Si O O O O Si Si O O O Si O Si O O O O O O O O Si O Si Si O O O O O Hf O O Hf Hf Hf O O Hf O O O O O Hf O O Hf Hf Hf Hf O O O O O Hf O Hf O O O Hf O O O O O O O Hf Hf Hf Hf Hf O Hf Hf O O O O O O Hf O O Hf O O O Hf O O Hf O O O O Gd O Yb O O O Gd Yb O O Gd Yb O O O O O Yb Gd", "tags": "10101110010010010110101010010010010000111011101000000100111001110110001011212111111121122221121212111121122121122222111111212111111121111221111111111111111111111111", "positions_angstrom": [[3.779, 1.336, 10.146], [4.858, 1.587, 7.79], [4.788, 6.571, 9.617], [4.294, 5.002, 6.868], [0.183, 4.449, 11.866], [4.871, 0.602, 11.125], [7.473, 6.674, 15.719], [9.667, 4.363, 6.272], [8.791, 8.791, 8.416], [2.52, 9.124, 14.697], [9.619, 6.216, 7.936], [8.195, 3.984, 6.893], [3.943, 5.433, 10.375], [8.882, 0.385, 5.321], [7.023, 5.058, 6.537], [9.917, 4.182, 10.44], [2.601, 3.229, 6.056], [4.075, 9.711, 11.453], [7.73, 2.565, 10.653], [2.325, 1.642, 6.157], [9.493, 7.469, 18.154], [7.65, 1.052, 6.167], [3.026, 7.25, 11.963], [9.894, 7.629, 8.672], [7.544, 5.51, 16.888], [5.708, 5.776, 7.125], [1.197, 8.036, 6.396], [8.22, 7.716, 12.153], [0.794, 8.129, 7.994], [0.125, 5.529, 6.842], [5.387, 7.482, 10.843], [8.999, 10.402, 8.421], [2.305, 1.253, 7.76], [4.14, 5.12, 13.004], [0.942, 1.291, 5.414], [7.701, 0.554, 7.719], [5.988, 5.991, 8.712], [3.509, 1.893, 8.667], [6.346, 0.287, 10.421], [10.088, 7.411, 10.249], [3.15, 5.602, 11.797], [0.524, 9.231, 5.544], [4.344, 8.22, 11.957], [0.018, 8.72, 17.869], [10.512, 3.053, 12.669], [8.339, 3.732, 8.49], [2.005, 0.172, 14.803], [3.242, 3.494, 8.676], [4.696, 9.592, 7.233], [5.389, 7.23, 6.463], [7.774, 2.646, 6.114], [4.857, 0.524, 6.532], [4.173, 8.086, 7.14], [7.449, 5.086, 10.892], [3.883, 7.493, 8.634], [3.593, 0.827, 5.548], [8.32, 3.992, 10.111], [-0.126, 9.327, 16.432], [9.77, 7.415, 11.86], [1.544, 5.079, 7.502], [6.196, 0.616, 5.633], [8.255, 0.736, 12.397], [0.142, 8.528, 12.631], [1.783, 4.789, 11.703], [0.556, 6.672, 5.775], [9.065, 0.408, 9.979], [2.426, 0.699, 16.292], [10.387, 0.167, 5.901], [2.803, 8.039, 6.28], [2.924, 4.26, 7.271], [7.757, 0.983, 10.852], [10.269, 0.291, 7.511], [4.725, 1.849, 21.74], [8.143, 0.116, 22.224], [5.794, 3.608, 23.179], [5.226, 0.055, 19.203], [1.519, 5.354, 24.156], [4.763, 5.386, 21.746], [9.765, 1.868, 19.637], [8.825, 3.544, 20.209], [3.399, 3.644, 18.47], [6.244, 1.738, 18.813], [5.554, 3.115, 14.806], [8.15, 7.043, 22.166], [9.204, 0.106, 23.934], [7.279, 1.805, 20.581], [10.176, 9.625, 19.158], [5.792, 0.108, 23.187], [7.99, 1.855, 24.281], [2.849, 7.106, 24.118], [6.682, 5.36, 22.561], [5.3, 0.334, 15.245], [6.539, 5.929, 14.531], [1.52, 8.852, 24.16], [3.75, 7.103, 22.249], [6.683, 1.857, 22.562], [1.146, 1.825, 20.536], [7.988, 5.35, 24.276], [7.344, 5.193, 20.528], [0.309, 3.689, 20.959], [9.64, 5.227, 19.34], [0.194, 0.088, 21.232], [9.206, 3.606, 23.921], [2.288, 1.894, 22.282], [2.922, 6.878, 17.429], [2.845, 0.104, 24.107], [-0.232, 1.848, 23.218], [6.818, 6.996, 18.954], [6.683, 8.858, 22.564], [8.217, 3.547, 22.188], [2.248, 5.401, 22.312], [7.988, 8.852, 24.287], [-0.233, 5.353, 23.22], [-0.234, 8.852, 23.229], [5.792, 7.108, 23.188], [0.48, 3.601, 24.994], [3.796, 3.63, 22.263], [3.783, 0.097, 22.259], [4.627, 4.992, 14.917], [6.384, 5.076, 18.594], [3.949, 1.962, 15.53], [3.843, 6.679, 15.6], [9.205, 7.106, 23.93], [8.544, 6.959, 20.125], [2.847, 3.608, 24.106], [2.678, 7.12, 20.434], [4.199, 8.56, 17.468], [2.289, 8.836, 22.337], [5.217, 3.505, 19.362], [4.482, 5.463, 17.872], [1.292, 5.446, 20.418], [4.773, 8.853, 21.709], [0.479, 0.106, 25.003], [8.772, 0.178, 20.22], [6.69, 8.042, 16.169], [9.046, 6.84, 15.301], [0.065, 7.202, 20.736], [1.518, 1.853, 24.154], [0.478, 7.1, 25.001], [7.645, 8.88, 20.431], [1.236, 8.873, 20.56], [1.839, 5.265, 18.406], [2.624, -0.017, 20.426], [7.615, 3.39, 18.474], [7.65, 0.296, 18.394], [10.498, 0.881, 12.429], [2.098, 2.062, 18.781], [6.405, 8.966, 18.325], [1.617, 8.462, 18.381], [0.454, 0.157, 14.319], [2.791, 1.311, 13.944], [10.021, 5.623, 17.124], [6.746, 6.401, 12.354], [3.325, 3.85, 15.979], [2.846, 3.908, 20.408], [3.233, 0.041, 18.301], [0.386, 8.184, 14.789], [4.512, 1.966, 17.51], [5.251, 8.088, 13.264], [1.22, 6.797, 16.285], [10.097, 5.877, 12.451], [5.273, 1.437, 12.416], [4.687, 8.688, 15.285], [6.653, 1.424, 13.973]]}, "run_times": ["melt and quench of 2 cells with the learned potential PET-MAD, 64 runs (164 atoms): 2,868 to 4,470 s each on 4 vCPUs (AMD EPYC, Intel Xeon).", "r²SCAN relaxation in VASP, 128 runs (164 atoms): 917 to 5,126 s each on 16 vCPUs (AMD EPYC, Intel Xeon).", "HSE06 single point in VASP, 4 runs (164 atoms): 1,371 to 2,022 s each on 16 vCPUs (AMD EPYC, Intel Xeon)."]}